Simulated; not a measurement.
{"formula": "YIrAl2", "space_group": "Cmcm", "property": "optical response and colour of a metal", "method": {"name": "r²SCAN", "program": "dft", "known_error": "In our tests on 21 metals, its reflectance near 633 nm missed the measured one by 4 percentage points in the median, but by 19 to 28 in copper, TiN and AuAl₂, and in an earlier test by 38 in VN."}, "notes": ["The spectrum is that of independent particles, without local fields or spin–orbit coupling. The free electrons' damping isn't calculated, but taken as 0.1 eV. The transitions between bands are smeared by 0.1 eV, and their lifetimes, which would smooth peaks and dips, are left out.", "A reflectance is a flat surface's at normal incidence, and the colour is that of its mirror reflection in daylight. They and ε are means over polarisations. The film is free-standing and has that mean ε, and the sunlight is AM1.5G. The sphere is far smaller than the wavelength, and a value for a range is a mean over photon energy. The dip is the lowest clear local minimum from 390 to 750 nm, and its place is only rough.", "The lowest plasmon is taken as the first energy at which ε₁ rises through zero with an ε₂ under 2, or under 5 if that zero is sharp. The strongest peak of energy loss can lie far higher. Over 8 eV ε₁ often grazes zero, so the plasmon can be many eV wide, and another zero could have counted. Its energy hasn't been tested against measurement."], "values": {"unscreened_plasma_energy_of_free_electrons_eV": 4.13, "least_unscreened_plasma_energy_over_polarisations_eV": 3.4, "polarisation_of_plasmon_and_onset": "along a", "lowest_plasmon_eV": 16.17, "interband_onset_eV": null, "reflectance_percent": {"450 nm": 44, "550 nm": 53, "633 nm": 56, "650 nm": 56}, "permittivity_at_633_nm": {"ε1": -2.1, "ε2": 19}, "dip_in_reflectance": {"wavelength_nm": 440, "reflectance_percent": 44}, "interband_ε2": {"0.5 eV": 47, "0.75 eV": 28, "1 eV": 26, "1.25 eV": 24, "1.5 eV": 19, "2 eV": 18, "3 eV": 15, "5 eV": 7.8}, "plasmonic_quality_−ε1/ε2_at_633_nm": 0.11, "colour_CIELAB": {"L*": 78, "a*": 1, "b*": 8, "C*": 8}, "sunlight_absorbed_by_an_opaque_piece_percent": 44, "daylight_through_a_10_nm_film_percent": 30, "width_of_hyperbolic_range_eV": 0.0, "absorption_of_a_small_sphere_in_water_um2_per_um3": {"400 to 700 nm": 18, "700 to 1350 nm": 6.2}, "mean_interband_ε2_from_800_to_2500_nm": 27}, "structure": {"cell": {"a": 4.161, "b": 10.281, "c": 7.129}, "sites": [["Y", "4c", 0, 0.0642, 0.25], ["Ir", "4c", 0, 0.7852, 0.25], ["Al", "8f", 0, 0.3411, 0.0559]], "relaxed_in": "r²SCAN", "starting_structure": "a calculated one from the Open Quantum Materials Database"}, "ground_state": {"method": "r²SCAN", "program": "dft", "energy_above_hull_meV_per_atom": 38, "magnetic_order": "none"}, "notes_on_the_results": {"notes": ["The free electrons' plasma energy is 4.13 eV (4.7 along a, 3.4 along b and 4.2 along c). The plasmon is given for light polarised along a, where the crystal conducts best. That polarisation's ε₁ first rises through zero at 3.51 eV, but with an ε₂ of 6.0 that is too damped to count as a plasmon. The lowest zero that is sharp, or has little loss, is the plasmon at 16.17 eV.", "Up to 8 eV, the mean ε₂ of the transitions between bands has a local peak of 8.1 at 5.1 eV. For light polarised along a, the ε₂ of the transitions between bands is already over 1 at 0.3 eV, the lowest energy that is looked at, so no onset is given. A clear window, in which it stays under 1 just above the plasmon, is looked for only where the plasmon lies under 5 eV.", "At 633 nm, by axis, ε is −11 + 19i along a, 6.2 + 18i along b and −1.7 + 21i along c. Depending on the polarisation, it reflects 66% along a, 47% along b and 56% along c, a contrast of 19 points.", "Between 0.5 and 5 eV, a small sphere of it in water absorbs with its most prominent peak at 4.32 eV, where its cross-section for each volume is 54 μm² per μm³ and ε is −1.1 + 5.9i for the polarisation that absorbs most. The sphere's plasmon needs ε₁ near −3.5 and a small ε₂.", "From 0.87 eV to 3.10 eV, ε₁ is negative for one polarisation and positive for another, and that is the widest of several such stretches. But to count as hyperbolic it has to be larger in size than ε₂ in both, and no such range is 0.05 eV wide. Within that stretch it comes nearest at 1.88 eV, where ε is −9.5 + 21i along a, 7.5 + 17i along b and −0.03 + 22i along c."]}, "run_times": {"this_property": ["r²SCAN single point with independent-particle optics (8 atoms, 432 k-points, 216-point k-mesh for the optics, 101 bands, k·p interpolation between the k-points): 90 s on 4 vCPUs (AMD EPYC)."]}}